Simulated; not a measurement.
{"formula": "AgPd3S4", "space_group": "P4_2/m", "property": "electric field gradients and quadrupole couplings", "method": {"name": "r²SCAN", "program": "dft", "known_error": "In our tests on 74 crystals, 83 quadrupole couplings of various elements lay typically 10% from the measured ones, and within 25% four times in five, though small ones can be far off."}, "notes": ["The gradients are for atoms at rest. Vzz is the tensor's principal value of largest size. A coupling is the size of eQVzz/h, for the isotope's tabulated quadrupole moment Q (Stone, IAEA, INDC(NDS)-0833, 2021). A site's number counts its element's sites in the structure's order.", "The remaining notes are on the crystal's structure and ground state.", "r²SCAN puts Cu's and Ag's filled d levels too high, so such a compound's gap is typically 0.6 to 1.1 eV too narrow, and can close."], "caution": "Some of these results are doubtful; see the notes after them.", "structure": {"cell": {"a": 6.662, "c": 6.599}, "sites": [["Ag", "2e", 0, 0, 0.25], ["Pd", "2c", 0, 0.5, 0], ["Pd", "4j", 0.4576, 0.2728, 0], ["S", "8k", 0.1957, 0.3245, 0.2328]], "relaxed_in": "r²SCAN", "starting_structure": "a calculated one, made by putting other elements into a structure from the Materials Project or the Crystallography Open Database and relaxing it with the learned potential PET-OMat"}, "values": {"sites": {"Ag": {"Vzz_1e21_V_per_m2": 13.6, "asymmetry": 0.0}, "Pd1": {"Vzz_1e21_V_per_m2": null}, "Pd2": {"Vzz_1e21_V_per_m2": null}, "S": {"Vzz_1e21_V_per_m2": -3.9, "asymmetry": 0.33, "Vzz_axis": "at 17° to its shortest bond (to Pd)", "isotope": "33S", "quadrupole_coupling_size_MHz": 6.55, "highest_NQR_line_MHz": 3.33}}}, "ground_state": {"method": "r²SCAN", "program": "dft", "energy_above_hull_meV_per_atom": 23, "magnetic_order": "none"}, "notes_on_the_results": {"notes": ["In 10²¹ V/m², Vzz comes out as −1.43 (asymmetry 0.75) at Pd1 and −3.74 (asymmetry 0.09) at Pd2. That isn't given as a value, since it's what is left of large parts that cancel, on which our codes have disagreed.", "By Löwdin's projections, S's p orbital along the axis of Vzz holds 1.55 electrons, and the two across it 1.49 each on average. These counts move charge from anions to cations, so they compare only between sites with like neighbours, and to about 0.03 electron. In our tests an imbalance of under 0.2 electron followed the gradient poorly.", "At Ag, a coarser mesh of k-points may change the gradient by up to a quarter, or by 0.04 × 10²¹ V/m² where it is small."]}, "run_times": {"this_property": ["r²SCAN single point with electric field gradients, 2 runs (16 atoms): 11 s (320 k-points) and 20 s (640 k-points) on 16 vCPUs (AMD EPYC).", "r²SCAN single point (16 atoms, 320 k-points): 15 s on 16 vCPUs (AMD EPYC).", "Together these used 12 vCPU-minutes."]}}